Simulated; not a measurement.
{"formula": "SrCN2", "space_group": "R-3m", "property": "band gap's change with temperature", "method": {"name": "the non-adiabatic theory of Allen, Heine and Cardona, with r²SCAN's electrons and harmonic phonons from displaced atoms in a supercell, and a learned potential's thermal expansion", "program": "VASP 6.6.1, with our DFT code for the Born charges, the electronic permittivity and the expansion's effect on the gap; UPET 0.3.1 for the learned potentials; phonopy 4.13.0 to test the phonons; and our own scripts for the force constants, the longest polar waves, Fröhlich's estimate and the expansion", "known_error": "In our tests on tetrahedral group IV, III–V and II–VI semiconductors, 12 slopes near 300 K were typically 12% off measurement, mostly too gentle, and 15 zero-point shifts 40% off (most against the values in Miglio et al., arXiv:2011.12765), mostly too large in size, but other crystals may err far more: in LiH the method missed nearly all of the gap's measured fall from 0 to 300 K."}, "notes": ["Each shift, and each change of the cell, is from the static crystal, whose atoms are at rest. A band edge's shift is positive upward in energy. The edges' wave vectors are the ground state's, and a real or warm crystal may order its valleys otherwise. Excitons, spin–orbit coupling and the phonons' anharmonicity are left out.", "The thermal expansion is by the quasi-harmonic approximation to first order, in the learned potential PET-OMAD, on a structure that the potential relaxed and DFT didn't. Its strains are put on the cell that is given, and DFT gives their effect on the gap.", "Such potentials' expansions are typically 10 to 20% off measurement, and sometimes far more, and they often err on which axis expands more.", "The phonons were calculated in one supercell, of 192 atoms and with one wave vector for its electrons, and interpolated to a mesh of 28×28×28, with a correction for longer polar waves.", "A broadening of the levels by 20 meV leaves the polar phonons' part of the slope unsure by about 20%, and usually too steep.", "Fröhlich's binding, αħω, is what the field of the polar phonons alone would give a carrier at its band edge, and is only for comparison. Its mass is the square of the mean of √m over directions and over the edge's bands, a polar phonon's energy from the edge.", "A band edge's k is in the reciprocal vectors of the cell that is given.", "The gap at 300 K is the ground state's gap plus the shift, so it has that gap's error.", "The remaining notes are on the crystal's structure and ground state.", "The gap in r²SCAN is typically 20 to 30% too narrow, by our tests."], "caution": "Some of these results are doubtful; see the notes after them.", "structure": {"cell": {"a": 3.973, "c": 15.095}, "sites": [["Sr", "3a", 0, 0, 0], ["C", "3b", 0, 0, 0.5], ["N", "6c", 0, 0, 0.4185]], "relaxed_in": "r²SCAN", "starting_structure": "a measured one from the Crystallography Open Database"}, "values": {"slope_at_300_K_meV_per_K": -1.06, "zero_point_shift_meV": -418, "shift_at_300_K_meV": -617, "change_from_0_to_300_K_meV": -199, "band_gap_at_300_K_in_r²SCAN_eV": 2.93, "by_vibrations_at_a_fixed_lattice": {"slope_at_300_K_meV_per_K": -0.96, "zero_point_shift_meV": -399, "shift_at_300_K_meV": -577}, "by_thermal_expansion": {"slope_at_300_K_meV_per_K": -0.11, "zero_point_shift_meV": -18, "shift_at_300_K_meV": -40}, "valence_edge_at_a_fixed_lattice": {"at": "the zone-boundary point k = (0, 0, 1.5)", "slope_at_300_K_meV_per_K": 0.62, "zero_point_shift_meV": 214, "shift_at_300_K_meV": 339}, "conduction_edge_at_a_fixed_lattice": {"at": "Γ", "slope_at_300_K_meV_per_K": -0.33, "zero_point_shift_meV": -185, "shift_at_300_K_meV": -238}, "frohlich_coupling": {"hole": 3.9, "electron": 2.6}, "frohlich_binding_meV": {"hole": 180, "electron": 125}, "frohlich_mass_m_e": {"hole": 1.2, "electron": 0.58}, "mean_electronic_permittivity": 3.0, "mean_static_permittivity": 7.3, "mean_polar_phonon_meV": 47, "mean_phonon_meV": 64, "rms_displacement_along_one_axis_pm": {"C": {"0 K": 6.1, "300 K": 11.4}, "N": {"0 K": 6.8, "300 K": 13.2}, "Sr": {"0 K": 4.5, "300 K": 11.8}}, "volume_change_in_a_learned_potential_percent": {"0 K": 0.73, "300 K": 1.12}, "axes_change_at_300_K_in_a_learned_potential_percent": {"a": 0.57, "c": -0.02}}, "ground_state": {"method": "r²SCAN", "program": "our DFT code", "energy_above_hull_meV_per_atom": 0, "band_gap_eV": 3.55, "magnetic_order": "none"}, "notes_on_the_results": {"notes": ["A second learned potential, PET-MAD, gives its own expansion, likewise of a structure that it relaxed, which moves the gap by −8 meV at 0 K and −28 meV at 300 K, with a slope of −0.097 meV/K.", "Halving that mesh moves the shifts at 0 and 300 K by 11 and 13 meV, and the slope by 0.02 meV/K.", "In a first supercell, of 108 atoms, a phonon branch came out imaginary or nearly so between the calculated wave vectors, so the run was repeated in one of 192 atoms, whose result this is.", "In the first supercell the gap's shifts at a fixed lattice, at 0 and 300 K, were −395 and −529 meV, with a slope of −0.800 meV/K, and may be far off.", "In VASP's runs for the vibrations, the gap between the wave vectors of the ground state's edges is 3.56 eV before any shift."]}, "run_times": {"this_property": ["Our DFT code, r²SCAN single point, 8 runs (4 atoms): from 4 s (675 k-points) to 5 s (196 k-points) on 4 vCPUs (AMD EPYC), summing to 33 s.", "Our DFT code, r²SCAN DFPT permittivity and Born charges with their ground state (4 atoms, 196 k-points, further k-points of its own for the field's response): 9 s on 4 vCPUs (AMD EPYC).", "The learned potential PET-OMAD, relaxation, and quasi-harmonic phonons in supercells (4-atom unit cell): 31 s on 4 vCPUs (Intel Xeon).", "Our DFT code, r²SCAN single point with band energies, 7 runs (4 atoms): from 3 s (196 k-points, bands at 52 k-points) to 4 s (200 k-points, bands at 50 k-points) on 4 vCPUs (AMD EPYC), summing to 24 s.", "The learned potential PET-MAD, relaxation, and quasi-harmonic phonons in supercells (4-atom unit cell): 46 s on 4 vCPUs (Intel Xeon)."]}}